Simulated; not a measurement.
{"property": "core-level binding energies and their shifts (XPS)", "surface": "bare Cu(111)", "species": "What this step leaves on the surface.", "step": "Dissociative adsorption, on bare Cu(111): Ta(NMe₂)₅ dissociates at its bond to NMe₂", "equation": "Ta(NMe₂)₅ → Ta(NMe₂)₄* + NMe₂*", "notation": "A star marks what is bound to the surface. NMe₂ is dimethylamido.", "molecules": ["Ta(NMe₂)₅, pentakis(dimethylamido)tantalum (PDMAT)"], "structure_from": "r²SCAN+rVV10 in our DFT code relaxed it, after a search with a learned potential. In that functional the step's energy is -0.81 eV, where a negative one is downhill. That doesn't show that the step occurs, and the product may have lower forms.", "series": ["Core levels after a step on several surfaces: Ta(NMe₂)₅ dissociates at its bond to NMe₂, changing the surface", "Core levels after a step on bare Cu(111): TaL₅ dissociates at its bond to L, changing the ligand L"], "slab": "The slab was cut from the bulk crystal, with 4 atomic layers. The lowest 2 are held at the bulk's places. Here its cell has 64 Cu, Ta, 10 C, 5 N and 30 H in all, on 0.88 nm², which makes 1.14 of the added species per nm².", "definition": "A binding energy is the energy that takes one electron out of that atom's core shell, with the other electrons relaxed and the nuclei held, as in the main line of an X-ray photoelectron spectrum (XPS). It counts from the Fermi level. For a shift from a gas, the clean face's work function is added. A shift is this line less the other, so that a positive one is a higher binding energy. Its initial-state part is the change in the depth of the shell's Kohn–Sham level without a hole, and its final-state part is the rest, which is negative where the hole is better screened. Satellites, multiplets and vibrations are left out.", "method": "Plane-wave PAW DFT in VASP 6.6.1, in r²SCAN, RPBE and PBEsol, all on that one structure, with a cutoff of 450 eV, real-space projectors, Gaussian smearing of 0.15 eV, a shifted 4×4 mesh, and the Coulomb kernel cut off across the vacuum. The PAW files are Cu, Ta_pv, C, N_GW and H. Each energy is the difference of two self-consistent total energies, with and without the hole (ΔSCF). The hole is spherical and has no spin, and the rest of the core is frozen. The runs have no spin. The electron goes to the Fermi level. Our own classical correction, for a charge and its mirror image with the calculated dipole, takes out the repulsion of the hole's periodic images. Charges are Bader's, from critic2, and count the hole's own. They're only a rough guide to a shift, since a hole makes its atom's basin swell, and the border between two atoms of one element moves easily. So a species' gain of Bader electrons overstates what the hole draws from the slab, most of all where its atom is bonded to the surface. A bond here is a distance within about 0.4 Å of the sum of two covalent radii.", "scale": "The calculation gives only differences, so each functional is made to match one measured line of each element, which no shift depends on: Ta 4f7/2 at 21.6 eV from the Fermi level in tantalum (as given by the X-Ray Data Booklet); N 1s at 405.52 eV in NH3 gas (as given by Jana and Herbert, 2023); C 1s at 290.84 eV in CH4 gas (as given by Wang and Chong, 2025); Cu 2p3/2 at 932.7 eV from the Fermi level in copper (as given by the X-Ray Data Booklet).", "known_errors": "Our lab check was on faces of metals, clean and with atoms or small molecules. r²SCAN missed 19 measured shifts of the substrate's own top atoms by 0.07 eV on average, or 20% of their mean size (RPBE by 0.06 eV and PBEsol by 0.06 eV), and by 0.1 at most, and had the right sign in 15 of the 15 of 0.2 eV or more. It missed 34 binding energies by 0.20 eV on average, or 0.05% (RPBE by 0.26 eV and PBEsol by 0.27 eV), and by 0.7 at most. In a change of those from one species or surface to another it missed by 0.29 eV, or 23% of the changes' mean size. That met our own marks. It had no case like this one, with such a species on this sort of substrate, so these values' errors may be larger. A transition metal's own line in a compound is less sure: r²SCAN missed 6 measured shifts of Ti, Cr, Fe and Co between gases by 0.45 eV on average, or 18% (HSE06 by 0.30 eV). The scale of Ta is set in a metallic crystal, and carries over to other materials less well. On such scales r²SCAN's binding energies of gases were off from measurements by -0.1 to +0.1 eV for Sn, -1.2 to -0.3 eV for Ti, -1.1 to -0.3 eV for Cr, +0.3 to +0.4 eV for Fe and +0.2 to +0.9 eV for Co (at most 0.3%), and no other element was tested. A distance between such a line and another element's has that error too, and shifts between like compounds should be surer. On the molecules by which we chose the PAW files, r²SCAN's shifts differed on average from those of all-electron PySCF, whose whole core relaxes, by 0.19 eV for Ta (6%; 3 molecules; 0.07 eV in the final-state part alone), 0.04 eV for N (1%; 8 molecules; 0.02 eV in the final-state part alone), 0.05 eV for C (1%; 10 molecules; 0.03 eV in the final-state part alone) and 0.09 eV for Cu (16%; 3 molecules; 0.10 eV in the final-state part alone). In tests on Al, Cu or Ru, a line moved by 0.02 eV on average and 0.07 at most with the holes twice as far apart, at the same coverage (6 holes, in PBEsol); by 0.01 eV on average and 0.02 at most with a finer k-mesh (6 holes, in PBEsol); by 0.04 eV on average and 0.14 at most with a cutoff of 600 eV and exact projectors (6 holes, in r²SCAN). At the top of a tall species the holes' distance moved one by 0.11 eV. No thicker slab of a metal was tested. No shift of a surface species from a free molecule was checked against measurements, and such a one also has the error of the face's vacuum level. The lines are for this coverage, and include the field of the species in the other cells. In three PBEsol tests outside metals, a quarter of the coverage moved a line by 0.14 to 0.37 eV, or 14 to 27% of the species' change to the vacuum level. A line also depends on its structure: bonds 0.02 Å shorter moved one molecule's Hf 4f by 0.22 eV.", "substrate": {"about": "Its own lines are of a hole in a supercell of 64 atoms of the bulk crystal, at the slab's calculated lattice. The scales' crystals have lattices of their own, so even a pure metal's line can differ a little from the one that sets its scale.", "binding_energy_eV": {"Cu 2p3/2": {"r²SCAN": 932.8, "RPBE": 932.81, "PBEsol": 932.81}}, "clean_face's_work_function_eV": {"r²SCAN": 4.85, "RPBE": 4.61, "PBEsol": 4.92}, "work_function_with_the_species_in_r²SCAN_eV": 2.43}, "lines": [{"line": "Ta 4f7/2", "atom": "Ta1", "which_is": "Ta in C8H24N4Ta, bonded to 4 N, and to Cu of the surface", "atoms_like_it_with_itself": 1, "bond_lengths_ang": {"N": [1.95, 1.96, 1.96, 2.01], "surface Cu": [3.39]}, "height_over_the_clean_face's_outermost_heavy_atom_ang": 3.5, "binding_energy_eV": {"r²SCAN": 25.0, "RPBE": 24.72, "PBEsol": 24.6}, "shifts": [{"from": "free Ta(NMe2)5's Ta bonded to 5 N", "eV": {"r²SCAN": 0.48, "RPBE": 0.33, "PBEsol": 0.62}, "initial-state_part_in_r²SCAN_eV": 2.72, "final-state_part_in_r²SCAN_eV": -2.24}], "in_r²SCAN": {"bader_charge_without_and_with_the_hole_e": [2.38, 1.94], "species'_gain_of_bader_electrons_with_the_hole": 1.02, "correction_for_the_hole's_images_already_included_eV": 0.0}}, {"line": "N 1s", "atom": "N2", "which_is": "N in C2H6N, bonded to 2 C, and to 2 Cu of the surface", "atoms_like_it_with_itself": 1, "bond_lengths_ang": {"C": [1.45, 1.46], "surface Cu": [2.03, 2.05]}, "height_over_the_clean_face's_outermost_heavy_atom_ang": 1.8, "doubt": "With a hole in every cell the work function is under 2 eV, so the species probably draws too many electrons. In one such test, putting the holes twice as far apart cut those by 30%, and the line by 0.11 eV.", "binding_energy_eV": {"r²SCAN": 397.85, "RPBE": 397.9, "PBEsol": 398.05}, "shifts": [{"from": "free Ta(NMe2)5's N bonded to 2 C and Ta (the mean of 5 such atoms, at 402.88 eV in r²SCAN, which lie from 402.74 to 403.32)", "eV": {"r²SCAN": -0.18, "RPBE": -0.32, "PBEsol": -0.08}, "initial-state_part_in_r²SCAN_eV": 2.08, "final-state_part_in_r²SCAN_eV": -2.26}], "in_r²SCAN": {"bader_charge_without_and_with_the_hole_e": [-1.16, -1.15], "species'_gain_of_bader_electrons_with_the_hole": 0.63, "correction_for_the_hole's_images_already_included_eV": -0.01}}, {"line": "C 1s", "atom": "C3", "which_is": "C in C2H6N, bonded to 3 H and N", "atoms_like_it_with_itself": 2, "bond_lengths_ang": {"H": [1.1, 1.1, 1.1], "N": [1.46]}, "height_over_the_clean_face's_outermost_heavy_atom_ang": 2.6, "doubt": "With a hole in every cell the work function is under 2 eV, so the species probably draws too many electrons. In one such test, putting the holes twice as far apart cut those by 30%, and the line by 0.11 eV.", "binding_energy_eV": {"r²SCAN": 285.33, "RPBE": 285.31, "PBEsol": 285.26}, "shifts": [{"from": "free Ta(NMe2)5's C bonded to 3 H and N", "eV": {"r²SCAN": -0.49, "RPBE": -0.67, "PBEsol": -0.46}, "initial-state_part_in_r²SCAN_eV": 1.69, "final-state_part_in_r²SCAN_eV": -2.18}], "in_r²SCAN": {"bader_charge_without_and_with_the_hole_e": [0.38, -0.78], "species'_gain_of_bader_electrons_with_the_hole": 0.58, "range_of_the_like_atoms'_initial-state_shifts_from_this_one_eV": [0.0, 0.1], "correction_for_the_hole's_images_already_included_eV": -0.02}}, {"line": "N 1s", "atom": "N4", "which_is": "N in C8H24N4Ta, bonded to 2 C and Ta", "atoms_like_it_with_itself": 4, "bond_lengths_ang": {"C": [1.44, 1.44], "Ta": [1.95]}, "height_over_the_clean_face's_outermost_heavy_atom_ang": 3.3, "doubt": "With a hole in every cell the work function is under 2 eV, so the species probably draws too many electrons. In one such test, putting the holes twice as far apart cut those by 30%, and the line by 0.11 eV.", "binding_energy_eV": {"r²SCAN": 399.01, "RPBE": 399.0, "PBEsol": 399.09}, "shifts": [{"from": "free Ta(NMe2)5's N bonded to 2 C and Ta (the mean of 5 such atoms, at 402.88 eV in r²SCAN, which lie from 402.74 to 403.32)", "eV": {"r²SCAN": 0.97, "RPBE": 0.78, "PBEsol": 0.96}, "initial-state_part_in_r²SCAN_eV": 2.84, "final-state_part_in_r²SCAN_eV": -1.87}], "in_r²SCAN": {"bader_charge_without_and_with_the_hole_e": [-1.29, -1.21], "species'_gain_of_bader_electrons_with_the_hole": 0.71, "range_of_the_like_atoms'_initial-state_shifts_from_this_one_eV": [-0.09, 0.05], "correction_for_the_hole's_images_already_included_eV": -0.02}}, {"line": "C 1s", "atom": "C5", "which_is": "C in C8H24N4Ta, bonded to 3 H and N", "atoms_like_it_with_itself": 8, "bond_lengths_ang": {"H": [1.09, 1.1, 1.1], "N": [1.45]}, "height_over_the_clean_face's_outermost_heavy_atom_ang": 3.4, "doubt": "With a hole in every cell the work function is under 2 eV, so the species probably draws too many electrons. In one such test, putting the holes twice as far apart cut those by 30%, and the line by 0.11 eV.", "binding_energy_eV": {"r²SCAN": 286.27, "RPBE": 286.23, "PBEsol": 286.12}, "shifts": [{"from": "free Ta(NMe2)5's C bonded to 3 H and N", "eV": {"r²SCAN": 0.45, "RPBE": 0.25, "PBEsol": 0.4}, "initial-state_part_in_r²SCAN_eV": 2.36, "final-state_part_in_r²SCAN_eV": -1.91}], "in_r²SCAN": {"bader_charge_without_and_with_the_hole_e": [0.33, -0.78], "species'_gain_of_bader_electrons_with_the_hole": 0.63, "range_of_the_like_atoms'_initial-state_shifts_from_this_one_eV": [-0.09, 0.26], "correction_for_the_hole's_images_already_included_eV": -0.03}}, {"line": "Cu 2p3/2", "atom": "Cu6", "which_is": "surface Cu bonded to 9 Cu, and to Ta of the species", "atoms_like_it_with_itself": 1, "bond_lengths_ang": {"Cu": "2.49 to 2.60", "species Ta": [3.39]}, "height_over_the_clean_face's_outermost_heavy_atom_ang": 0.1, "binding_energy_eV": {"r²SCAN": 932.55, "RPBE": 932.56, "PBEsol": 932.55}, "shifts": [{"from": "the substrate's own line", "eV": {"r²SCAN": -0.25, "RPBE": -0.25, "PBEsol": -0.26}, "initial-state_part_in_r²SCAN_eV": -0.23, "final-state_part_in_r²SCAN_eV": -0.02}], "in_r²SCAN": {"bader_charge_without_and_with_the_hole_e": [-0.17, 0.28], "correction_for_the_hole's_images_already_included_eV": 0.0}}, {"line": "Cu 2p3/2", "atom": "Cu7", "which_is": "surface Cu bonded to 9 Cu, and to N of the species", "atoms_like_it_with_itself": 2, "bond_lengths_ang": {"Cu": "2.51 to 2.65", "species N": [2.03]}, "height_over_the_clean_face's_outermost_heavy_atom_ang": 0.2, "binding_energy_eV": {"r²SCAN": 932.43, "RPBE": 932.45, "PBEsol": 932.46}, "shifts": [{"from": "the substrate's own line", "eV": {"r²SCAN": -0.37, "RPBE": -0.36, "PBEsol": -0.35}, "initial-state_part_in_r²SCAN_eV": -0.25, "final-state_part_in_r²SCAN_eV": -0.12}], "in_r²SCAN": {"bader_charge_without_and_with_the_hole_e": [0.17, 0.67], "correction_for_the_hole's_images_already_included_eV": 0.0}}], "agreement_of_the_functionals": {"shifts_whose_sign_they_agree_on": 6, "shifts_whose_sign_they_disagree_on": 0, "other_shifts_within_0.1_eV_of_zero_in_one_or_more": 1, "their_mean_span": "0.17 eV, or 37% of the shifts' mean size"}, "clean_face's_top_atoms'_binding_energies_in_r²SCAN_eV": ["Cu bonded to 9 Cu, 0.0 Å deep: 932.48", "Cu bonded to 12 Cu, 2.0 Å deep: 932.77"], "structure": {"about": "In Å, with z along the outward normal. The atoms with lines are numbered, and the rest of the species and the slab's nearest atoms follow.", "cell_ang": [[10.07, 0.0, 0.0], [-5.035, 8.721, 0.0], [0.0, 0.0, 24.0]], "atoms": ["Ta1 0.00 0.00 0.00", "N2 -4.85 -1.88 -1.75", "C3 -4.54 -0.75 -0.88", "N4 1.46 1.27 -0.23", "C5 -1.19 -2.74 -0.14", "Cu6 0.18 0.33 -3.37", "Cu7 -6.12 -1.80 -3.33", "C -2.52 0.50 1.58", "N -1.73 0.84 0.41", "C -2.19 2.07 -0.22", "H -3.59 0.52 1.33", "H -2.28 -0.50 1.95", "H -2.35 1.22 2.39", "H -1.57 2.33 -1.08", "H -2.18 2.90 0.49", "H -3.21 1.95 -0.61", "C -4.92 -3.06 -0.90", "H -5.15 -0.77 0.03", "H -4.71 0.21 -1.39", "H -3.48 -0.76 -0.57", "H -5.19 -3.95 -1.49", "H -5.69 -2.94 -0.12", "H -3.96 -3.26 -0.40", "C 2.83 0.84 -0.24", "C 1.33 2.70 -0.23", "H 2.90 -0.25 -0.37", "H 3.35 1.12 0.69", "H 3.36 1.29 -1.10", "H 1.92 3.15 0.59", "H 0.29 3.01 -0.11", "H 1.70 3.12 -1.18", "C 0.28 -1.44 2.75", "N 0.51 -0.27 1.92", "C 0.91 0.84 2.77", "H 0.01 -2.30 2.15", "H -0.52 -1.26 3.48", "H 1.19 -1.68 3.33", "H 1.83 0.59 3.33", "H 1.10 1.74 2.19", "H 0.14 1.08 3.52", "C 1.21 -2.76 -0.28", "N 0.02 -1.95 -0.22", "H 2.10 -2.15 -0.45", "H 1.34 -3.34 0.64", "H 1.15 -3.47 -1.13", "H -1.34 -3.31 -1.07", "H -1.15 -3.45 0.69", "H -2.07 -2.10 -0.01", "Cu -3.60 -1.87 -3.37", "Cu -4.85 -4.10 -3.59", "Cu -4.84 0.42 -3.58", "Cu 1.45 2.51 -3.54", "Cu -2.31 0.34 -3.49", "Cu -1.07 -1.83 -3.48", "Cu -1.07 2.50 -3.52", "Cu 1.44 -1.82 -3.51", "Cu -7.38 0.36 -3.52", "Cu -7.38 -4.02 -3.54", "Cu -7.34 -1.13 -5.50", "Cu -1.06 1.04 -5.54", "Cu 0.19 -1.11 -5.54", "Cu 1.43 1.04 -5.54", "Cu -4.85 -1.12 -5.51", "Cu -4.85 4.71 -3.52", "Cu -6.10 -3.27 -5.53", "Cu -7.35 4.69 -3.53", "Cu -6.11 2.54 -3.51", "Cu -3.58 2.54 -3.52"]}, "run_times": ["the ground state of a slab in VASP, in PBEsol and then RPBE and then r²SCAN (110 atoms): 1,965 s on 16 vCPUs (Intel Xeon).", "a core hole of a slab in VASP, in PBEsol and then RPBE and then r²SCAN, 7 runs (110 atoms): 2,712 to 5,407 s each on 16 vCPUs (AMD EPYC, Intel Xeon)."]}